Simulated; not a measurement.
{"material": "amorphous SiO₂/largely crystalline HfO₂ with an oxide layer of Bi, at 3.6×10¹⁴ cations/cm²", "family": "thinner and thicker dipole layers between amorphous silica and largely crystalline hafnia", "design": {"dopant": "Bi", "codopant": null, "share": 50, "cations": 4}, "added_cations_1e14_per_cm2": {"Bi": 3.63}, "method": "Learned potentials made this structure. NEP89 quenched the two films, and PET-MAD relaxed them, and then, with every mass set to 25 u, melted the middle of the stack at 5000 K, held it at 3200 K for 4.5 ps, cooled it to 1400 K in 9 ps and then to 100 K, and relaxed it. r²SCAN at 500 eV (PAW, Γ point, dipole correction) then relaxed it for up to 12 steps, towards 0.12 eV/Å. Atoms tagged 0 stayed where the potentials put them, and those tagged 2 moved as one body. The undoped stacks' and crystalline oxides' values were calculated beforehand in the DFT code, with the same PAW files. A threshold shift is the vacuum step of a blank, which is the same stack with a layer of HfO₂, less this stack's. The blank's layer has as many cations as this one. What HSE06 adds to the blank is taken from a blank with eight. No cell was tested for whether bonds still join the silica to the hafnia.", "check_against_measurements": "At this dose the method failed its check. With La, Al and Y, mean shifts from the blank were 0.165 V off, where predicting no shift gives 0.166, though the three came out in the measured order. From the stack with no layer, which wasn't the check's zero, they were 0.05 V off. The measured values were interpolated or scaled from other doses, and the other elements and quantities are unchecked at this one. No measured shift was compared for Bi.", "limits": "There is no silicon channel, gate metal or fixed charge, and the layer was put at the interface by hand. The potentials have no explicit long-range electrostatics. PET-MAD's energies favour large dipoles more than r²SCAN's do, so it probably exaggerates differences between layers. The slab's free faces can set its gap. The melt's height is fixed by an assumed volume for each oxide, which the added thickness mostly repeats.", "note": "This is one small glass. Its step scatters from glass to glass by 0.6 to 1.2 V, depending on the layer, so only the mean of many is a prediction. A state's shares are as the DFT code divides it among the atoms, and another division would give other shares.", "zero_of_the_shifts": "The blank only adds HfO₂ to HfO₂, which should shift nothing, yet its vacuum step lies 0.21 ± 0.05 V from that of the stack with no layer, for an unknown cause. So the zero of these shifts is unsure by about that much, and those from the blank were mostly more negative than the measured ones.", "threshold_shift_of_all_cells_V": {"mean": -0.483, "standard_error": 0.069, "cells": 128, "mean_from_the_stack_with_no_layer": -0.269}, "r2SCAN": {"vacuum_step_hafnia_less_silica_eV": -0.814, "slab_gap_eV": 3.068, "highest_filled_state_shares": {"O": 0.94, "Si": 0.0, "Hf": 0.05, "Bi": 0.01}, "lowest_empty_state_shares": {"O": 0.41, "Si": 0.03, "Hf": 0.0, "Bi": 0.56}, "threshold_shift_V": -0.373, "largest_force_left_eV_per_angstrom": 0.048, "dopants": {"Bi": {"effective_coordination_number": 3.3, "oxygen_bond_angstrom": 2.164, "share_of_its_oxygens_on_Si": 0.75, "share_of_its_oxygens_on_Hf": 0.42}}, "Si_O_Si_bridges": 38, "oxygens_on_one_Si": 20, "O_O_bonds": 0}, "structure_from_the_learned_potentials": {"cell_angstrom": [10.5, 10.5, 28.0], "elements": "O O O O O O Si O O O O O Si Si O O Si O O Si O O Si Si O O O Si O Si Si O O O O O Si O O O Si O O Si Si Si O Si Si Si Si Si O O Si Si O O O O O Si O O Si O O O O O O O Hf O Hf Hf O Hf Hf Hf O Hf O O O O O O O Hf Hf O Hf Hf O O O O Hf O O O Hf O O O O Hf O O O O O Hf O O O Hf Hf Hf O Hf O O O Hf Hf O O O O O O O O O O Hf Hf O O O Hf O O O O O Bi Bi Bi Bi O O", "tags": "1101110100001111010000111111010101100110101000101111100111111001100000012111212122221221212121112122112121121112211121111222212211221222212111221111111111", "positions_angstrom": [[7.986, 4.881, 10.488], [3.423, 9.412, 17.115], [5.738, 10.232, 6.262], [3.796, 3.985, 16.914], [3.457, 3.005, 11.749], [4.172, 2.962, 9.128], [6.43, 6.566, 7.49], [8.029, 7.6, 10.478], [1.25, 0.537, 7.375], [0.655, 1.933, 5.255], [3.642, 8.702, 6.7], [6.142, 5.999, 9.012], [4.857, 3.233, 15.899], [2.842, 6.755, 10.062], [10.038, 1.358, 9.054], [3.42, 6.572, 17.354], [0.728, 7.141, 7.891], [2.134, 1.601, 9.526], [9.621, 7.134, 5.344], [8.644, 1.46, 8.229], [10.139, 5.967, 7.649], [3.02, 0.403, 5.582], [4.185, 3.794, 10.537], [9.906, 0.736, 15.791], [2.907, 7.621, 11.463], [7.937, 2.481, 11.816], [8.584, 7.275, 13.0], [1.201, 4.9, 14.089], [0.461, 9.756, 5.149], [2.293, 7.6, 13.006], [0.999, 1.764, 8.412], [1.312, 7.055, 9.471], [2.16, 6.698, 7.239], [5.794, 7.251, 14.472], [5.792, 3.75, 10.895], [4.944, 6.432, 6.776], [1.363, 0.512, 5.758], [7.697, 2.488, 9.176], [10.319, 10.0, 16.835], [7.773, 0.113, 8.003], [3.759, 1.399, 9.345], [8.379, 9.39, 5.833], [5.998, 6.524, 11.583], [7.14, 9.61, 6.89], [4.124, 10.233, 6.639], [3.674, 7.267, 7.411], [4.352, 2.559, 14.535], [10.28, 2.947, 6.239], [8.786, 5.895, 13.837], [8.308, 8.454, 11.879], [0.302, 9.961, 12.928], [7.377, 3.346, 10.542], [10.176, 5.142, 13.54], [0.056, 8.493, 7.296], [9.87, 8.713, 5.843], [3.789, 9.821, 14.483], [10.202, 0.04, 14.332], [9.564, 9.51, 11.919], [8.558, 1.58, 15.433], [7.58, 4.794, 13.507], [3.379, 5.229, 10.343], [9.252, 5.818, 6.292], [8.962, 2.128, 6.777], [0.961, 8.467, 13.157], [7.052, 6.236, 10.397], [9.746, 4.379, 5.648], [3.961, 7.389, 9.006], [6.796, 8.162, 7.553], [7.65, 5.815, 6.698], [4.055, 0.388, 8.133], [0.745, 3.134, 7.555], [4.599, 0.773, 10.556], [5.175, 6.634, 21.32], [5.18, 9.896, 15.347], [1.836, 0.227, 17.261], [5.256, 5.586, 17.575], [5.174, 2.75, 22.794], [6.981, 8.51, 18.796], [3.424, 4.046, 22.424], [8.688, 5.968, 17.35], [1.675, 2.75, 22.796], [6.926, 9.297, 22.421], [10.425, 0.267, 21.035], [6.924, 2.796, 20.839], [10.047, 4.536, 17.727], [5.177, 8.002, 22.792], [5.174, 10.442, 22.846], [5.108, 9.401, 18.982], [3.423, 2.795, 20.839], [1.481, 5.699, 17.53], [3.425, 9.296, 22.421], [6.915, 9.881, 17.231], [6.922, 4.046, 22.424], [0.031, 2.784, 18.56], [5.217, 6.885, 19.186], [1.623, 1.538, 19.086], [3.425, 0.268, 21.032], [8.661, 2.112, 18.998], [8.673, 6.632, 21.322], [10.428, 8.047, 20.835], [8.687, 9.498, 19.125], [0.394, 1.825, 16.651], [10.425, 9.294, 22.423], [1.625, 9.413, 18.798], [3.426, 5.519, 21.035], [8.617, 6.933, 19.156], [3.417, 1.488, 17.278], [1.674, 6.632, 21.319], [6.836, 7.211, 17.131], [1.349, 5.252, 15.632], [7.022, 9.376, 12.31], [8.675, 8.001, 22.792], [8.674, 10.443, 22.851], [5.082, 0.183, 17.394], [5.228, 1.55, 19.171], [2.141, 6.017, 13.299], [10.426, 2.794, 20.842], [2.767, 1.874, 13.236], [10.314, 8.502, 18.778], [3.442, 2.908, 18.71], [5.889, 2.247, 16.788], [5.176, 1.383, 21.321], [3.426, 8.045, 20.837], [1.674, 5.192, 22.847], [5.174, 5.192, 22.848], [6.782, 2.876, 18.688], [1.674, 1.382, 21.323], [8.676, 2.752, 22.796], [5.095, 4.143, 19.015], [2.568, 0.261, 15.012], [8.671, 5.192, 22.85], [6.923, 5.518, 21.034], [1.688, 6.903, 19.239], [6.928, 8.047, 20.836], [1.674, 8.001, 22.79], [6.927, 0.27, 21.034], [1.676, 10.442, 22.849], [3.411, 8.127, 18.723], [10.424, 4.046, 22.425], [1.78, 4.064, 18.714], [7.244, 4.629, 17.844], [10.463, 7.119, 17.302], [8.677, 1.384, 21.325], [10.422, 5.518, 21.036], [5.729, 4.602, 15.606], [1.616, 3.374, 13.796], [8.632, 6.315, 15.374], [3.386, 8.305, 13.984], [7.089, 8.606, 15.316], [5.038, 9.421, 11.441], [5.434, 5.564, 13.45], [7.364, 2.532, 13.838], [1.377, 0.566, 12.444], [4.198, 0.076, 13.058]]}, "structure_after_r2SCAN": {"cell_angstrom": [10.5, 10.5, 28.0], "elements": "O O O O O O Si O O O O O Si Si O O Si O O Si O O Si Si O O O Si O Si Si O O O O O Si O O O Si O O Si Si Si O Si Si Si Si Si O O Si Si O O O O O Si O O Si O O O O O O O Hf O Hf Hf O Hf Hf Hf O Hf O O O O O O O Hf Hf O Hf Hf O O O O Hf O O O Hf O O O O Hf O O O O O Hf O O O Hf Hf Hf O Hf O O O Hf Hf O O O O O O O O O O Hf Hf O O O Hf O O O O O Bi Bi Bi Bi O O", "tags": "1101110100001111010000111111010101100110101000101111100111111001100000012111212122221221212121112122112121121112211121111222212211221222212111221111111111", "positions_angstrom": [[7.961, 4.888, 10.473], [3.156, 9.342, 16.863], [5.738, 10.232, 6.262], [3.526, 3.905, 16.684], [3.385, 2.984, 11.609], [4.153, 2.997, 9.022], [6.43, 6.566, 7.49], [7.938, 7.618, 10.353], [1.25, 0.537, 7.375], [0.655, 1.933, 5.255], [3.642, 8.702, 6.7], [6.142, 5.999, 9.012], [4.594, 3.161, 15.682], [2.826, 6.753, 10.04], [10.039, 1.355, 9.048], [3.142, 6.493, 17.118], [0.728, 7.141, 7.891], [2.15, 1.6, 9.506], [9.621, 7.134, 5.344], [8.644, 1.46, 8.229], [10.139, 5.967, 7.649], [3.02, 0.403, 5.582], [4.152, 3.796, 10.449], [9.674, 0.693, 15.553], [2.901, 7.606, 11.442], [7.887, 2.46, 11.756], [8.436, 7.294, 12.857], [0.936, 4.842, 13.854], [0.461, 9.756, 5.149], [2.09, 7.576, 12.898], [0.999, 1.764, 8.412], [1.298, 7.07, 9.464], [2.16, 6.698, 7.239], [5.509, 7.24, 14.302], [5.754, 3.75, 10.827], [4.944, 6.432, 6.776], [1.363, 0.512, 5.758], [7.693, 2.507, 9.134], [10.07, 9.94, 16.575], [7.773, 0.113, 8.003], [3.777, 1.438, 9.311], [8.379, 9.39, 5.833], [5.936, 6.547, 11.523], [7.14, 9.61, 6.89], [4.124, 10.233, 6.639], [3.674, 7.267, 7.411], [4.113, 2.471, 14.324], [10.28, 2.947, 6.239], [8.55, 5.869, 13.641], [8.166, 8.477, 11.745], [0.125, 9.987, 12.691], [7.348, 3.354, 10.499], [9.912, 5.077, 13.317], [0.056, 8.493, 7.296], [9.87, 8.713, 5.843], [3.519, 9.757, 14.313], [10.012, 0.054, 14.09], [9.387, 9.549, 11.697], [8.3, 1.506, 15.225], [7.321, 4.798, 13.329], [3.35, 5.23, 10.285], [9.252, 5.818, 6.292], [8.962, 2.128, 6.777], [0.788, 8.493, 12.888], [7.017, 6.234, 10.379], [9.746, 4.379, 5.648], [3.961, 7.389, 9.006], [6.796, 8.162, 7.553], [7.65, 5.815, 6.698], [4.055, 0.388, 8.133], [0.745, 3.134, 7.555], [4.679, 0.858, 10.505], [4.891, 6.556, 21.078], [4.936, 9.894, 15.125], [1.572, 0.161, 17.027], [4.982, 5.514, 17.354], [4.89, 2.672, 22.552], [6.711, 8.441, 18.568], [3.141, 3.968, 22.182], [8.412, 5.892, 17.135], [1.391, 2.673, 22.554], [6.642, 9.22, 22.179], [10.141, 0.19, 20.793], [6.641, 2.719, 20.597], [9.763, 4.459, 17.507], [4.894, 7.925, 22.549], [4.891, 10.365, 22.604], [4.823, 9.326, 18.75], [3.139, 2.718, 20.597], [1.201, 5.62, 17.297], [3.141, 9.219, 22.179], [6.649, 9.825, 17.013], [6.639, 3.969, 22.181], [-0.245, 2.715, 18.336], [4.934, 6.811, 18.945], [1.348, 1.465, 18.849], [3.141, 0.191, 20.79], [8.385, 2.044, 18.768], [8.389, 6.555, 21.079], [10.144, 7.969, 20.593], [8.425, 9.418, 18.877], [0.137, 1.78, 16.422], [10.141, 9.216, 22.18], [1.362, 9.341, 18.558], [3.142, 5.441, 20.792], [8.339, 6.861, 18.924], [3.152, 1.419, 17.051], [1.391, 6.555, 21.077], [6.571, 7.147, 16.909], [1.074, 5.138, 15.408], [6.87, 9.377, 12.2], [8.392, 7.924, 22.55], [8.391, 10.366, 22.608], [4.813, 0.116, 17.178], [4.954, 1.479, 18.932], [1.855, 5.991, 13.098], [10.142, 2.716, 20.599], [2.559, 1.841, 13.028], [10.056, 8.421, 18.546], [3.163, 2.834, 18.479], [5.635, 2.186, 16.559], [4.892, 1.306, 21.079], [3.142, 7.968, 20.595], [1.391, 5.114, 22.604], [4.891, 5.115, 22.606], [6.511, 2.808, 18.459], [1.391, 1.305, 21.081], [8.392, 2.674, 22.554], [4.818, 4.071, 18.787], [2.319, 0.253, 14.785], [8.387, 5.114, 22.608], [6.64, 5.441, 20.792], [1.405, 6.831, 18.998], [6.645, 7.969, 20.594], [1.391, 7.923, 22.548], [6.644, 0.193, 20.791], [1.392, 10.364, 22.607], [3.133, 8.055, 18.475], [10.14, 3.969, 22.183], [1.503, 3.988, 18.476], [6.968, 4.555, 17.617], [10.193, 7.04, 17.071], [8.393, 1.306, 21.082], [10.139, 5.441, 20.794], [5.463, 4.534, 15.381], [1.383, 3.336, 13.517], [8.39, 6.271, 15.177], [3.066, 8.21, 14.023], [6.834, 8.58, 15.108], [4.946, 9.41, 11.249], [5.183, 5.548, 13.281], [7.134, 2.511, 13.701], [1.172, 0.594, 12.185], [3.894, -0.1, 12.827]]}, "run_times": ["melt and quench of 2 cells with the learned potential PET-MAD, 64 runs (154 atoms): 1,754 to 5,091 s each on 4 vCPUs (AMD EPYC, Intel Xeon).", "r²SCAN relaxation, 128 runs (154 atoms): 95 to 1,143 s each on 16 vCPUs (AMD EPYC, Intel Xeon).", "HSE06 single point, 4 runs (154 atoms): 344 to 1,081 s each on 16 vCPUs (AMD EPYC, Intel Xeon)."]}